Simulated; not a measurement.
{"series": "Permittivity and gap: perovskite SrMO₃, as a (001) film at −2% biaxial strain", "what_changes": "M", "about": "These values are gathered from the members' own records, and the series may have further members that aren't given here. A pair of members is compared in the methods that have both. The methods disagree on it if two put it in opposite orders, each by more than any stated margin, and it's otherwise too close to tell if one is within that margin. Signs are counted likewise. A percentage is null where the mean size is within the margin. Agreement between methods doesn't show that they're right.", "quantities": [{"quantity": "1000 over the static permittivity normal to the film", "methods_and_checks": [{"for": ["Hf", "Sn", "Zr"], "about": "DFT in VASP at 0 K, in small ordered cells, from structures that the learned potential PET-MAD proposed. Each functional has its own relaxations. A ferroelectric cell's permittivity is that of one frozen domain. So a dopant or strain that makes it more polar can lower it here, and yet raise it at room temperature, by bringing the Curie point nearer. No such permittivity has a check against measurements. Of the checks against measurements that bear on such cells, r²SCAN+rVV10 passed 2 and missed 1, as the members' records say."}, {"for": ["Ti"], "about": "DFT in VASP at 0 K, in small ordered cells, from structures that the learned potential PET-MAD proposed. Each functional has its own relaxations. A ferroelectric cell's permittivity is that of one frozen domain. So a dopant or strain that makes it more polar can lower it here, and yet raise it at room temperature, by bringing the Curie point nearer. No such permittivity has a check against measurements. Of the checks against measurements that bear on such cells, r²SCAN+rVV10 passed 2 and missed 3, as the members' records say. Undoped SrTiO₃ is slightly ferroelectric here in r²SCAN+rVV10 and PBEsol, but not in the LDA, so a change that undoes this can raise its permittivity. The real crystal isn't polar even when cold, because of its ions' quantum motion, which is left out here."}], "members": [{"member": "Hf", "r²SCAN+rVV10": 30.6, "PBEsol": 28.3, "LDA": 30.5}, {"member": "Sn", "r²SCAN+rVV10": 56.9, "PBEsol": 55.0, "LDA": 58.8}, {"member": "Ti", "note": "By formal charges, its ions' shifts give a polarisation in µC/cm² of 15.7 in r²SCAN+rVV10, 16.3 in PBEsol and 11.5 in the LDA. Its own record lists a doubt.", "r²SCAN+rVV10": 17.6, "PBEsol": 18.5, "LDA": 10.8}, {"member": "Zr", "r²SCAN+rVV10": 24.3, "PBEsol": 22.2, "LDA": 25.4}], "agreement": {"margin": 0.6, "all methods": {"on_each_member's_sign": {"agree": 4, "disagree": 0}, "on_each_pair's_order": {"agree": 6, "disagree": 0}}, "PBEsol against r²SCAN+rVV10": {"on_each_member's_sign": {"agree": 4, "disagree": 0}, "on_each_pair's_order": {"agree": 6, "disagree": 0}, "mean_difference": -1.35, "mean_absolute_difference_as_percent_of_the_mean_size": 5.6, "mean_absolute_difference_in_changes_between_members_as_percent_of_their_mean_size": 7.9}, "LDA against r²SCAN+rVV10": {"on_each_member's_sign": {"agree": 4, "disagree": 0}, "on_each_pair's_order": {"agree": 6, "disagree": 0}, "mean_difference": -0.975, "mean_absolute_difference_as_percent_of_the_mean_size": 7.7, "mean_absolute_difference_in_changes_between_members_as_percent_of_their_mean_size": 22.0}}}, {"quantity": "1000 over the mean static permittivity", "methods_and_checks": [{"for": ["Hf", "Sn", "Zr"], "about": "DFT in VASP at 0 K, in small ordered cells, from structures that the learned potential PET-MAD proposed. Each functional has its own relaxations. A ferroelectric cell's permittivity is that of one frozen domain. So a dopant or strain that makes it more polar can lower it here, and yet raise it at room temperature, by bringing the Curie point nearer. No such permittivity has a check against measurements. Of the checks against measurements that bear on such cells, r²SCAN+rVV10 passed 2 and missed 1, as the members' records say."}, {"for": ["Ti"], "about": "DFT in VASP at 0 K, in small ordered cells, from structures that the learned potential PET-MAD proposed. Each functional has its own relaxations. A ferroelectric cell's permittivity is that of one frozen domain. So a dopant or strain that makes it more polar can lower it here, and yet raise it at room temperature, by bringing the Curie point nearer. No such permittivity has a check against measurements. Of the checks against measurements that bear on such cells, r²SCAN+rVV10 passed 2 and missed 3, as the members' records say. Undoped SrTiO₃ is slightly ferroelectric here in r²SCAN+rVV10 and PBEsol, but not in the LDA, so a change that undoes this can raise its permittivity. The real crystal isn't polar even when cold, because of its ions' quantum motion, which is left out here."}], "members": [{"member": "Hf", "r²SCAN+rVV10": 37.5, "PBEsol": 35.4, "LDA": 37.7}, {"member": "Sn", "r²SCAN+rVV10": 63.9, "PBEsol": 61.8, "LDA": 65.4}, {"member": "Ti", "note": "By formal charges, its ions' shifts give a polarisation in µC/cm² of 15.7 in r²SCAN+rVV10, 16.3 in PBEsol and 11.5 in the LDA. Its own record lists a doubt.", "r²SCAN+rVV10": 11.3, "PBEsol": 9.7, "LDA": 10.5}, {"member": "Zr", "r²SCAN+rVV10": 31.0, "PBEsol": 28.8, "LDA": 32.1}], "agreement": {"margin": 0.6, "all methods": {"on_each_member's_sign": {"agree": 4, "disagree": 0}, "on_each_pair's_order": {"agree": 6, "disagree": 0}}, "PBEsol against r²SCAN+rVV10": {"on_each_member's_sign": {"agree": 4, "disagree": 0}, "on_each_pair's_order": {"agree": 6, "disagree": 0}, "mean_difference": -2.0, "mean_absolute_difference_as_percent_of_the_mean_size": 5.6, "mean_absolute_difference_in_changes_between_members_as_percent_of_their_mean_size": 1.1}, "LDA against r²SCAN+rVV10": {"on_each_member's_sign": {"agree": 4, "disagree": 0}, "on_each_pair's_order": {"agree": 6, "disagree": 0}, "mean_difference": 0.5, "mean_absolute_difference_as_percent_of_the_mean_size": 2.5, "mean_absolute_difference_in_changes_between_members_as_percent_of_their_mean_size": 4.7}}}, {"quantity": "the permittivity between fields of ±1 MV/cm normal to the film", "methods_and_checks": [{"for": ["Hf", "Sn", "Zr"], "about": "DFT in VASP at 0 K, in small ordered cells, from structures that the learned potential PET-MAD proposed. Each functional has its own relaxations. For such cells it has no check against measurements."}, {"for": ["Ti"], "about": "DFT in VASP at 0 K, in small ordered cells, from structures that the learned potential PET-MAD proposed. Each functional has its own relaxations. Of the checks against measurements that bear on such cells, r²SCAN+rVV10 passed none and missed 1, as the members' records say."}], "members": [{"member": "Hf", "r²SCAN+rVV10": 32.4, "PBEsol": 35.4, "LDA": 32.8}, {"member": "Sn", "r²SCAN+rVV10": 17.6, "PBEsol": 18.1, "LDA": 17.0}, {"member": "Ti", "note": "The field switches it in the LDA. Its own record lists a doubt.", "r²SCAN+rVV10": 63.7, "PBEsol": 58.7, "LDA": 271.0}, {"member": "Zr", "r²SCAN+rVV10": 41.2, "PBEsol": 45.3, "LDA": 39.0}], "agreement": {"margin": 1.8, "all methods": {"on_each_member's_sign": {"agree": 4, "disagree": 0}, "on_each_pair's_order": {"agree": 6, "disagree": 0}}, "PBEsol against r²SCAN+rVV10": {"on_each_member's_sign": {"agree": 4, "disagree": 0}, "on_each_pair's_order": {"agree": 6, "disagree": 0}, "mean_difference": 0.65, "mean_absolute_difference_as_percent_of_the_mean_size": 8.1, "mean_absolute_difference_in_changes_between_members_as_percent_of_their_mean_size": 20.3}, "LDA against r²SCAN+rVV10": {"on_each_member's_sign": {"agree": 4, "disagree": 0}, "on_each_pair's_order": {"agree": 6, "disagree": 0}, "mean_difference": 51.2, "mean_absolute_difference_as_percent_of_the_mean_size": 135.9, "mean_absolute_difference_in_changes_between_members_as_percent_of_their_mean_size": 427.9}}}, {"quantity": "the gap, in eV", "methods_and_checks": ["DFT in VASP at 0 K, in small ordered cells, from structures that the learned potential PET-MAD proposed. Each functional has its own relaxations, but for the hybrids and any G₀W₀, which are on the r²SCAN+rVV10 structures. Of the checks against measurements that bear on such cells, HSE06 passed 1 and missed none, as the members' records say."], "members": [{"member": "Hf", "r²SCAN+rVV10": 4.8, "PBEsol": 4.19, "LDA": 4.15, "HSE06": 5.89, "dielectric-dependent hybrid": 6.41}, {"member": "Sn", "r²SCAN+rVV10": 2.88, "PBEsol": 2.19, "LDA": 2.45, "HSE06": 3.86, "dielectric-dependent hybrid": 4.41}, {"member": "Ti", "note": "Its own record lists a doubt.", "r²SCAN+rVV10": 2.56, "PBEsol": 2.18, "LDA": 2.22, "HSE06": 3.7, "dielectric-dependent hybrid": 3.66}, {"member": "Zr", "r²SCAN+rVV10": 4.35, "PBEsol": 3.81, "LDA": 3.83, "HSE06": 5.42, "dielectric-dependent hybrid": 5.84}], "agreement": {"margin": 0.02, "all methods": {"on_each_member's_sign": {"agree": 4, "disagree": 0}, "on_each_pair's_order": {"agree": 5, "disagree": 0, "too_close_to_tell": 1}}, "PBEsol against r²SCAN+rVV10": {"on_each_member's_sign": {"agree": 4, "disagree": 0}, "on_each_pair's_order": {"agree": 5, "disagree": 0, "too_close_to_tell": 1}, "mean_difference": -0.555, "mean_absolute_difference_as_percent_of_the_mean_size": 15.2, "mean_absolute_difference_in_changes_between_members_as_percent_of_their_mean_size": 12.2}, "LDA against r²SCAN+rVV10": {"on_each_member's_sign": {"agree": 4, "disagree": 0}, "on_each_pair's_order": {"agree": 6, "disagree": 0}, "mean_difference": -0.485, "mean_absolute_difference_as_percent_of_the_mean_size": 13.3, "mean_absolute_difference_in_changes_between_members_as_percent_of_their_mean_size": 12.5}, "HSE06 against r²SCAN+rVV10": {"on_each_member's_sign": {"agree": 4, "disagree": 0}, "on_each_pair's_order": {"agree": 6, "disagree": 0}, "mean_difference": 1.07, "mean_absolute_difference_as_percent_of_the_mean_size": 29.3, "mean_absolute_difference_in_changes_between_members_as_percent_of_their_mean_size": 6.1}, "dielectric-dependent hybrid against r²SCAN+rVV10": {"on_each_member's_sign": {"agree": 4, "disagree": 0}, "on_each_pair's_order": {"agree": 6, "disagree": 0}, "mean_difference": 1.43, "mean_absolute_difference_as_percent_of_the_mean_size": 39.3, "mean_absolute_difference_in_changes_between_members_as_percent_of_their_mean_size": 19.2}}}]}